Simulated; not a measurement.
{"material": "amorphous Nb₃₄Te₆₆ oxide", "family": "optical oxide films and glasses", "design": {"base": "Te", "second": "Nb", "second_percent": 34, "third": null, "third_percent": 0, "fourth": null, "fourth_percent": 0}, "nominal_atomic_percent": {"Nb": 10.73, "O": 68.45, "Te": 20.82}, "method": "One cell of this glass, which learned potentials quenched from the melt and DFT then relaxed. One cell's values scatter about the glass's. Springs kept the hot anions from pairing. So fast a quench leaves more disorder than a real glass has, and the composition may really crystallise or unmix. VASP then calculated the cells in r²SCAN+rVV10 at one k-point, without spin. A cell counts as relaxed if no force is over 0.15 eV/Å. A learned potential proposes how the ions follow a strain or a field, and directions in which it slides are pinned. That can leave one cell's modulus a fifth too high. The moduli are Voigt's averages, an upper bound. Neighbours are counted within 1.32 times the cation's usual distance to its three nearest anions, and their means are over the cations. The mean bond length averages each kind of bond's median. The formation energy is from the elements' crystals and molecules, whose runs had their own cutoff and k-meshes, with no correction. The electrons' responses are plain r²SCAN's. The spectrum is of independent electrons on a finer mesh, with the empty bands raised by HSE06's shift. Tauc's line is fitted where α is 30,000 to 200,000 per cm, and no gap is given where it ends well below the cells' lowest transitions. The index is at 633 nm, from ε∞ in a finite field, with that spectrum's dispersion.", "check_against_measurements": {"summary": "Against measurements on dense films and bulk glasses of oxides and oxynitrides, this method's mean error, and its root-mean-square error in a change, were: density 1% low and 5% (45 cases); Young's modulus 18% low and 21% (29 cases); index 1% high and 3% (34 cases); dielectric constant κ 3% low and 37% (76 cases); Tauc gap 13% low and 23% (31 cases, and 1 with no value). Over amorphous materials of all sorts, they were 1% high and 2% for 50 bond lengths, and 1% high and 13% for 53 coordination numbers. No formation energy or thermal conductivity was compared.", "properties": {"density": {"bar": "met", "least_change_taken_as_resolved": "12%"}, "Young's modulus": {"bar": "missed, with an error in a change of 21% (23% among films), against a bar of 11% and 64% for predicting no change", "least_change_taken_as_resolved": "26%"}, "refractive index": {"bar": "missed, with an error in a change of 4.1% among films, against a bar of 3.5% and 19% for predicting no change", "least_change_taken_as_resolved": "7%"}, "dielectric constant κ": {"bar": "missed, with an error in a change of 37% (45% among films), against a bar of 15% and 90% for predicting no change", "least_change_taken_as_resolved": "57%"}, "Tauc gap": {"bar": "missed, with an error in a change of 23%, against a bar of 9% and 39% for predicting no change", "least_change_taken_as_resolved": "26%"}, "mean bond length": {"bar": "missed, with an error in a change of 2.7% among films, against a bar of 2% and 22% for predicting no change", "least_change_taken_as_resolved": "4%"}, "mean coordination number": {"bar": "missed, with an error in a change of 13% (15% among films), against a bar of 10% and 69% for predicting no change", "least_change_taken_as_resolved": "17%"}}}, "atoms_in_the_cell": {"Nb": 10, "O": 67, "Te": 21}, "density_g_per_cm3": 5.236, "youngs_modulus_gpa": 60.756, "mean_coordination": 4.484, "mean_bond_length_angstrom": 1.964, "formation_energy_ev_per_atom": -1.72, "static_dielectric_constant": 25.399, "refractive_index": 2.218, "tauc_gap_ev": 3.592, "bulk_modulus_gpa": 35.894, "shear_modulus_gpa": 24.943, "electronic_dielectric_constant": 4.625, "hse06_gap_between_levels_at_gamma_ev": 3.628, "failures": [], "structure_from_the_learned_potential": {"cubic_cell_side_angstrom": 11.299, "positions_angstrom": {"Nb": [[8.426, 8.429, 2.666], [5.254, 6.606, 2.733], [2.651, 8.773, 3.329], [3.654, 3.96, 6.32], [4.595, 3.097, 0.861], [4.994, 7.326, 6.347], [3.939, 5.182, 9.242], [9.697, 5.178, 8.78], [9.87, 1.966, 11.079], [2.222, 5.062, 3.072]], "O": [[6.822, 7.527, 7.03], [7.731, 1.473, 6.137], [1.279, 10.138, 10.491], [4.127, 7.231, 8.796], [0.188, 5.387, 8.069], [5.592, 0.337, 4.631], [0.497, 11.048, 3.04], [8.449, 7.701, 4.724], [1.942, 9.146, 1.717], [5.027, 5.468, 6.612], [7.067, 9.795, 2.672], [8.44, 2.494, 1.07], [3.928, 10.305, 0.164], [9.689, 9.664, 3.341], [1.446, 0.012, 7.919], [2.598, 5.386, 7.596], [4.042, 3.626, 8.233], [2.086, 2.909, 6.253], [10.825, 3.179, 4.998], [6.587, 10.556, 0.127], [9.824, 6.926, 2.603], [7.981, 2.627, 3.931], [1.45, 0.47, 1.04], [5.892, 2.433, 2.251], [7.123, 9.947, 8.529], [3.083, 7.609, 6.275], [6.479, 8.081, 10.388], [11.159, 2.842, 0.885], [2.314, 6.131, 10.162], [4.885, 9.455, 6.671], [3.042, 4.929, 4.794], [9.461, 6.423, 6.957], [6.326, 4.187, 0.57], [3.598, 1.573, 0.98], [9.799, 3.629, 9.923], [3.685, 4.099, 10.76], [5.81, 5.431, 9.612], [11.115, 1.26, 9.657], [8.834, 3.783, 7.48], [8.678, 8.633, 0.797], [8.238, 1.323, 9.928], [3.447, 9.875, 8.757], [10.191, 0.323, 7.169], [5.511, 2.008, 10.568], [0.644, 5.818, 4.124], [5.745, 5.025, 3.374], [10.103, 4.273, 2.693], [4.791, 2.7, 5.568], [6.42, 2.532, 7.979], [10.756, 6.019, 10.511], [3.628, 4.269, 2.081], [4.662, 8.794, 2.244], [7.512, 10.277, 5.805], [0.946, 0.776, 5.258], [8.367, 6.214, 9.393], [3.309, 10.389, 4.191], [7.051, 7.089, 2.408], [1.405, 8.049, 8.409], [1.221, 5.614, 1.425], [1.457, 3.263, 3.089], [3.183, 6.875, 3.024], [1.165, 8.647, 4.343], [3.613, 0.525, 6.556], [9.719, 0.685, 4.579], [5.309, 7.489, 4.582], [5.083, 6.496, 0.757], [10.068, 0.265, 0.624]], "Te": [[0.246, 10.253, 1.169], [2.808, 10.095, 6.951], [6.759, 6.234, 11.094], [7.04, 2.79, 9.833], [0.286, 2.146, 6.408], [5.425, 10.428, 1.731], [11.024, 10.933, 8.687], [7.799, 9.451, 10.474], [10.947, 10.464, 4.641], [1.324, 6.644, 7.016], [7.311, 3.324, 6.468], [0.917, 4.97, 10.983], [2.709, 0.331, 10.882], [10.072, 5.718, 4.005], [11.018, 2.579, 2.94], [7.788, 0.654, 4.336], [2.844, 8.242, 9.792], [8.579, 8.044, 6.566], [3.853, 0.984, 4.658], [6.249, 10.832, 7.122], [7.396, 3.629, 2.287]]}}, "structure_relaxed_by_dft": {"cubic_cell_side_angstrom": 11.407, "positions_angstrom": {"Nb": [[8.46, 8.557, 2.8], [5.33, 6.698, 2.775], [2.75, 8.851, 3.398], [3.623, 4.036, 6.371], [4.654, 3.167, 0.866], [5.0, 7.426, 6.382], [3.999, 5.269, 9.329], [9.784, 5.231, 8.851], [9.95, 1.933, 11.032], [2.262, 5.138, 3.025]], "O": [[6.836, 7.511, 7.079], [7.85, 1.529, 6.229], [1.4, 10.225, 10.686], [4.185, 7.318, 8.86], [0.172, 5.55, 8.165], [5.714, 0.423, 4.708], [0.331, 11.163, 3.023], [8.391, 7.691, 4.779], [1.99, 9.334, 1.817], [4.967, 5.541, 6.57], [7.075, 9.888, 2.765], [8.532, 2.486, 1.044], [4.006, 10.47, 0.188], [9.609, 9.824, 3.631], [1.454, 11.359, 8.014], [2.588, 5.464, 7.682], [4.122, 3.746, 8.294], [2.0, 2.98, 6.472], [11.065, 3.318, 4.898], [6.656, 10.629, 0.209], [9.932, 7.091, 2.667], [8.083, 2.527, 3.888], [1.497, 0.473, 1.088], [5.948, 2.437, 2.228], [7.161, 9.901, 8.684], [3.102, 7.68, 6.377], [6.592, 8.138, 10.631], [11.225, 2.875, 0.779], [2.353, 6.217, 10.23], [4.954, 9.535, 6.785], [2.96, 4.881, 4.796], [9.431, 6.382, 7.005], [6.406, 4.204, 0.548], [3.626, 1.651, 0.952], [9.906, 3.639, 9.946], [3.777, 4.197, 10.854], [5.875, 5.537, 9.728], [11.082, 1.238, 9.541], [8.86, 3.804, 7.573], [8.765, 8.792, 0.914], [8.255, 1.365, 10.034], [3.489, 9.975, 8.852], [10.264, 11.192, 7.235], [5.558, 2.063, 10.65], [0.668, 5.917, 4.002], [5.775, 5.138, 3.45], [10.201, 4.38, 2.601], [4.717, 2.726, 5.664], [6.469, 2.535, 8.078], [10.882, 6.052, 10.6], [3.695, 4.326, 2.081], [4.718, 8.877, 2.203], [7.563, 10.368, 5.982], [1.003, 0.83, 5.249], [8.475, 6.229, 9.534], [3.456, 10.461, 4.249], [7.127, 7.196, 2.447], [1.472, 8.154, 8.525], [1.301, 5.697, 1.337], [1.45, 3.342, 2.896], [3.229, 6.923, 3.038], [1.288, 8.717, 4.402], [3.659, 0.508, 6.628], [9.873, 0.753, 4.806], [5.273, 7.643, 4.603], [5.162, 6.514, 0.79], [10.279, 0.278, 0.482]], "Te": [[0.328, 10.338, 1.168], [2.816, 10.236, 7.064], [6.815, 6.252, 11.249], [7.072, 2.848, 9.926], [0.256, 2.222, 6.3], [5.472, 10.528, 1.779], [11.152, 10.89, 8.798], [7.882, 9.516, 10.702], [11.069, 10.637, 4.712], [1.345, 6.754, 7.131], [7.35, 3.337, 6.586], [0.961, 5.04, 11.024], [2.76, 0.351, 11.037], [10.218, 5.782, 3.949], [11.126, 2.675, 2.761], [7.926, 0.614, 4.498], [2.933, 8.34, 9.874], [8.589, 8.012, 6.616], [3.948, 0.952, 4.725], [6.318, 10.845, 7.323], [7.509, 3.535, 2.275]]}}, "run_times": ["melt and quench on the learned potential PET-MAD-S 1.6 (with VASP's single points, to correct its pressure), 6 runs (98 to 102 atoms): 7,329 to 10,074 s each on 4 vCPUs (AMD EPYC).", "r²SCAN+rVV10 relaxation in VASP, 6 runs (98 to 102 atoms): 715 to 2,397 s each on 16 vCPUs (AMD EPYC, Intel Xeon).", "r²SCAN response to a field in VASP, 4 runs (98 to 102 atoms): 2,043 to 2,975 s each on 16 vCPUs (AMD EPYC, Intel Xeon).", "r²SCAN+rVV10 force constants in VASP, 4 runs (98 to 102 atoms): 529 to 954 s each on 16 vCPUs (AMD EPYC, Intel Xeon).", "r²SCAN+rVV10 elastic constants in VASP, 6 runs (98 to 102 atoms): 858 to 1,390 s each on 16 vCPUs (AMD EPYC, Intel Xeon).", "HSE06 levels in VASP, 4 runs (98 to 102 atoms): 214 to 355 s each on 16 vCPUs (AMD EPYC, Intel Xeon).", "r²SCAN optical spectrum in VASP, 4 runs (98 to 102 atoms): 550 to 1,956 s each on 16 vCPUs (AMD EPYC, Intel Xeon)."]}